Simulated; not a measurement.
{"material": "amorphous AlGaO₃ on InGaAs₂", "family": "amorphous insulators on silicon, germanium and other cubic channels", "design": {"channel": "InGaAs2", "host": "Ga", "guest": "Al", "share": 0.5, "nitrogen": 0}, "what": "one periodic stack of amorphous AlGaO₃ and InGaAs₂(001), with two interfaces", "formula": "Al34Ga58In24As40O114", "method": "A stack is periodic, with two abrupt interfaces on InGaAs₂(001), and has no native oxide, interlayer, hydrogen or fixed charge. Both of the channel's faces end in Ga and In. The insulator has just enough extra anions to take the electrons of the faces' cut bonds. The channel is an unstrained, ordered cell of eight atoms, and not a random alloy. The insulator was melted and quenched between the faces by the learned potential PET-MAD, with every mass set to 25 u, under restraints that keep the channel whole, its back bonds free of anions, the anions apart and the film unpolarised. Then r²SCAN relaxed it for up to about eight steps at one k-point, with the channel's inner planes held, and lined up the two sides by the potentials at their atoms. The insulator's edges are medians over 6 cells of the glass alone, which PET-MAD quenched and r²SCAN relaxed. They are from PBE0 with 1/ε∞ of exact exchange, in one snapshot of PET-MAD's zero-point and 300 K vibrations. The channel's edges are HSE06's at r²SCAN's lattice, with the valence edge raised as spin–orbit coupling raises r²SCAN's. The code is our DFT code, but for the channel's lattice and spin–orbit shift and the glass's ε∞, which are VASP's.", "check_against_measurements": {"summary": "This method failed its check, against internal photoemission from one group on 12 channels and photoemission from seven groups on silicon. Between channels, a change in the insulator's conduction edge over the channel's valence edge was 0.68 eV off (root mean square), where 0.5 was allowed and predicting no change gives 0.70. A change of insulator was 0.69 eV off for electrons, against 0.64, and 0.87 for holes, against 0.92. Without silica, both were about twice as far off as predicting no change. Against internal photoemission, the conduction edges of insulators other than silica lay 0.5 eV too low on silicon, on average, and 0.5 eV too high on germanium. Barriers for holes were 0.7 eV too high on average, and Al₂O₃'s and HfO₂'s on silicon 0.9 to 2.3 eV too high. Nine of the alloy channels weren't compared, SiGe among them. The channel's gap, which the barrier for electrons subtracts, is unchecked, as are the density, the permittivity and the bonds.", "properties": {}}, "caveats": ["The potential feels no long-range field, and it sets where the ions near the interface end up, and so the interface's dipole. Melting eight pairs again in r²SCAN moved their mean barriers by up to 0.7 eV, and the standard errors leave that out.", "A stack has a gap if r²SCAN gives it over 0.3 eV at its one k-point. The others are averaged in, and the mean is unsound if they are the majority.", "By our own rule, a cell is partly crystallised if its cations' strongest Bragg peak is over half a perfect crystal's. Glassy ones have 0.15 to 0.4 of it, and some lie between.", "The hybrid's gaps of these glasses can miss those of real films by about 2 eV either way. Silica's is 9.9 eV against a measured 8.9 (Afanas'ev and Stesmans, 2000)."], "against_photoemission": "This very pair wasn't compared. In the check's Al₂O₃ on InGaAs₂, the insulator's conduction edge over the channel's valence edge is 0.27 eV below one group's measured value, and the barrier for holes is 1.33 eV above what follows from that group's gap of the insulator. This design may miss by another amount.", "this_stack": {"electron_barrier_ev": 0.331, "hole_barrier_ev": 4.976, "r2scan_gap_at_one_k_point_ev": 0.428}, "mean_of_all_stacks": {"electron_barrier_ev": 1.327, "hole_barrier_ev": 3.98, "percent_with_a_gap": 100.0}, "partly_crystallised": false, "strongest_bragg_peak_of_the_cations": 0.173, "mean_atom_of_the_channel_faces": {"bonds_to_insulator_anions": 2.375, "bonds_to_insulator_cations": 0.312, "bonds_along_the_face": 0.0, "share_with_under_four_bonds": 0.062}, "largest_force_left_ev_angstrom": 0.069, "quench_ps": 14.4, "structure_from_learned_potential": {"lattice_angstrom": [[11.782, 0.0, 0.0], [0.0, 11.782, 0.0], [0.0, 0.0, 33.318]], "sites_fractional": [["Ga", 0.0474, 0.048, 0.4627], ["In", 0.2577, 0.2537, 0.4264], ["Ga", 0.9895, 0.5054, 0.4411], ["In", 0.2351, 0.738, 0.4448], ["Ga", 0.5052, 0.0532, 0.4546], ["In", 0.7543, 0.2554, 0.4312], ["Ga", 0.466, 0.4814, 0.4392], ["In", 0.7585, 0.7956, 0.4425], ["As", 0.1089, 0.3852, 0.3956], ["As", 0.4035, 0.125, 0.3928], ["As", 0.1136, 0.8897, 0.4063], ["As", 0.3836, 0.6331, 0.3993], ["As", 0.6057, 0.3804, 0.3952], ["As", 0.9006, 0.1196, 0.3987], ["As", 0.6088, 0.8919, 0.3977], ["As", 0.8832, 0.6447, 0.4006], ["Ga", 0.9985, 0.2503, 0.3534], ["In", 0.2508, 0.9979, 0.3559], ["Ga", 0.0045, 0.7603, 0.3564], ["In", 0.2522, 0.5047, 0.3535], ["Ga", 0.5038, 0.2536, 0.3501], ["In", 0.756, 0.0017, 0.3546], ["Ga", 0.511, 0.7561, 0.3543], ["In", 0.7542, 0.5097, 0.3556], ["As", 0.1151, 0.125, 0.3094], ["As", 0.385, 0.375, 0.3094], ["As", 0.1151, 0.625, 0.3094], ["As", 0.385, 0.875, 0.3094], ["As", 0.6151, 0.125, 0.3094], ["As", 0.885, 0.375, 0.3094], ["As", 0.6151, 0.625, 0.3094], ["As", 0.885, 0.875, 0.3094], ["Ga", 0.0, 0.0, 0.2652], ["In", 0.25, 0.25, 0.2652], ["Ga", 0.0, 0.5, 0.2652], ["In", 0.25, 0.75, 0.2652], ["Ga", 0.5, 0.0, 0.2652], ["In", 0.75, 0.25, 0.2652], ["Ga", 0.5, 0.5, 0.2652], ["In", 0.75, 0.75, 0.2652], ["As", 0.1151, 0.375, 0.221], ["As", 0.385, 0.125, 0.221], ["As", 0.1151, 0.875, 0.221], ["As", 0.385, 0.625, 0.221], ["As", 0.6151, 0.375, 0.221], ["As", 0.885, 0.125, 0.221], ["As", 0.6151, 0.875, 0.221], ["As", 0.885, 0.625, 0.221], ["Ga", 0.0, 0.25, 0.1768], ["In", 0.25, 0.0, 0.1768], ["Ga", 0.0, 0.75, 0.1768], ["In", 0.25, 0.5, 0.1768], ["Ga", 0.5, 0.25, 0.1768], ["In", 0.75, 0.0, 0.1768], ["Ga", 0.5, 0.75, 0.1768], ["In", 0.75, 0.5, 0.1768], ["As", 0.1151, 0.125, 0.1326], ["As", 0.385, 0.375, 0.1326], ["As", 0.1151, 0.625, 0.1326], ["As", 0.385, 0.875, 0.1326], ["As", 0.6151, 0.125, 0.1326], ["As", 0.885, 0.375, 0.1326], ["As", 0.6151, 0.625, 0.1326], ["As", 0.885, 0.875, 0.1326], ["Ga", 0.0079, 0.9903, 0.0868], ["In", 0.2592, 0.2424, 0.0868], ["Ga", 0.0008, 0.5027, 0.0895], ["In", 0.2569, 0.7467, 0.0832], ["Ga", 0.5037, 0.9944, 0.0896], ["In", 0.757, 0.2465, 0.0886], ["Ga", 0.4993, 0.4985, 0.0899], ["In", 0.7522, 0.7545, 0.0879], ["As", 0.1312, 0.3908, 0.0478], ["As", 0.3873, 0.1035, 0.044], ["As", 0.1186, 0.8709, 0.0382], ["As", 0.403, 0.6161, 0.0397], ["As", 0.6139, 0.3718, 0.049], ["As", 0.8995, 0.1249, 0.0429], ["As", 0.6084, 0.8652, 0.0431], ["As", 0.9012, 0.6377, 0.0456], ["Ga", 0.0406, 0.2487, 0.008], ["In", 0.233, 0.0046, 0.9881], ["Ga", 0.0457, 0.7075, 0.9903], ["In", 0.2718, 0.4895, 0.9924], ["Ga", 0.5117, 0.235, 0.0066], ["In", 0.7198, 0.0295, 0.0119], ["Ga", 0.5176, 0.7063, 0.9813], ["In", 0.7485, 0.5132, 0.0138], ["O", 0.3256, 0.6398, 0.5921], ["O", 0.1126, 0.9834, 0.6371], ["Al", 0.1099, 0.127, 0.6277], ["O", 0.3661, 0.3359, 0.6761], ["Al", 0.122, 0.1852, 0.9345], ["Ga", 0.6002, 0.7818, 0.5812], ["O", 0.6977, 0.0923, 0.6258], ["O", 0.789, 0.1564, 0.6995], ["Al", 0.0555, 0.8874, 0.5455], ["O", 0.1694, 0.172, 0.9869], ["Ga", 0.0482, 0.914, 0.9083], ["O", 0.8606, 0.3572, 0.8229], ["O", 0.3882, 0.0749, 0.7567], ["Ga", 0.0823, 0.6476, 0.6745], ["O", 0.531, 0.227, 0.9011], ["O", 0.4377, 0.2699, 0.803], ["O", 0.4584, 0.6786, 0.8355], ["Al", 0.4277, 0.9291, 0.7674], ["Al", 0.9478, 0.6704, 0.9152], ["Al", 0.1539, 0.7189, 0.8595], ["Ga", 0.2656, 0.0711, 0.5098], ["Ga", 0.3387, 0.705, 0.8033], ["O", 0.8898, 0.3366, 0.7165], ["O", 0.0343, 0.6558, 0.8744], ["O", 0.1644, 0.8721, 0.8681], ["Al", 0.7355, 0.4238, 0.8111], ["Al", 0.1966, 0.286, 0.578], ["O", 0.3051, 0.8387, 0.6539], ["Al", 0.8994, 0.2352, 0.676], ["O", 0.2409, 0.1988, 0.6197], ["O", 0.5866, 0.6376, 0.8891], ["O", 0.1841, 0.1283, 0.4634], ["O", 0.6679, 0.5713, 0.8079], ["O", 0.6788, 0.4412, 0.9142], ["Ga", 0.6782, 0.2533, 0.6274], ["Ga", 0.047, 0.6278, 0.5121], ["Ga", 0.4285, 0.6105, 0.8893], ["Al", 0.3938, 0.5695, 0.7321], ["Ga", 0.7337, 0.0199, 0.6755], ["O", 0.0615, 0.7815, 0.6482], ["O", 0.6574, 0.0957, 0.4625], ["Al", 0.6453, 0.8342, 0.7236], ["Al", 0.7351, 0.2872, 0.727], ["Al", 0.7281, 0.5078, 0.5825], ["O", 0.9109, 0.3215, 0.5459], ["O", 0.5771, 0.0673, 0.8203], ["Al", 0.4254, 0.6434, 0.6314], ["O", 0.8624, 0.5189, 0.6019], ["O", 0.7152, 0.4187, 0.7576], ["Ga", 0.6873, 0.0245, 0.7751], ["Ga", 0.139, 0.2251, 0.7103], ["O", 0.3442, 0.513, 0.793], ["Ga", 0.9903, 0.9182, 0.6683], ["Al", 0.2072, 0.5161, 0.5924], ["O", 0.1996, 0.442, 0.9394], ["O", 0.5985, 0.9083, 0.6796], ["Al", 0.1797, 0.8546, 0.6259], ["O", 0.7925, 0.233, 0.9028], ["O", 0.5208, 0.7722, 0.5334], ["O", 0.3635, 0.3763, 0.4627], ["O", 0.7931, 0.1005, 0.5526], ["O", 0.1841, 0.6911, 0.808], ["O", 0.113, 0.0344, 0.9321], ["Ga", 0.6676, 0.1448, 0.9183], ["O", 0.573, 0.9098, 0.7633], ["Al", 0.6897, 0.5951, 0.9229], ["Ga", 0.939, 0.1679, 0.5452], ["O", 0.8546, 0.9592, 0.6451], ["O", 0.3469, 0.8766, 0.8065], ["O", 0.3723, 0.8975, 0.7182], ["Ga", 0.9225, 0.2986, 0.8673], ["O", 0.1823, 0.551, 0.6454], ["O", 0.8255, 0.3786, 0.9865], ["Al", 0.5672, 0.9593, 0.8584], ["O", 0.5232, 0.4979, 0.7263], ["O", 0.8554, 0.2836, 0.6293], ["O", 0.0332, 0.1693, 0.6724], ["O", 0.194, 0.6607, 0.9806], ["Ga", 0.2405, 0.4344, 0.6765], ["Al", 0.4592, 0.8997, 0.6552], ["O", 0.9299, 0.1292, 0.4911], ["O", 0.4512, 0.9125, 0.4657], ["O", 0.1132, 0.9806, 0.5107], ["O", 0.552, 0.5275, 0.4855], ["O", 0.4221, 0.05, 0.6602], ["Al", 0.6473, 0.5571, 0.7519], ["O", 0.7206, 0.2939, 0.4935], ["O", 0.5006, 0.7799, 0.624], ["O", 0.4073, 0.6322, 0.9453], ["O", 0.7259, 0.8699, 0.5751], ["O", 0.0562, 0.22, 0.8761], ["O", 0.1664, 0.7126, 0.7185], ["O", 0.1536, 0.6011, 0.552], ["O", 0.0603, 0.1724, 0.5809], ["Ga", 0.3123, 0.1826, 0.7871], ["Al", 0.61, 0.6856, 0.8399], ["O", 0.9537, 0.7561, 0.7767], ["Ga", 0.5148, 0.4072, 0.6781], ["Ga", 0.7915, 0.9194, 0.8559], ["Ga", 0.0475, 0.4446, 0.9392], ["O", 0.528, 0.8398, 0.9532], ["Al", 0.3703, 0.1979, 0.6472], ["O", 0.4946, 0.2499, 0.6226], ["Al", 0.2534, 0.7138, 0.5533], ["Ga", 0.2072, 0.4296, 0.7752], ["O", 0.6361, 0.6281, 0.5759], ["O", 0.6775, 0.009, 0.89], ["O", 0.1128, 0.6201, 0.4622], ["O", 0.2915, 0.8591, 0.9469], ["Al", 0.5784, 0.2156, 0.8078], ["Ga", 0.0761, 0.6706, 0.7649], ["O", 0.2764, 0.6761, 0.8879], ["Ga", 0.7761, 0.0673, 0.4962], ["O", 0.9303, 0.9363, 0.5683], ["O", 0.6371, 0.1446, 0.9731], ["Ga", 0.9394, 0.3889, 0.5952], ["O", 0.2594, 0.2181, 0.9073], ["O", 0.4297, 0.9445, 0.8794], ["O", 0.2717, 0.4886, 0.7263], ["O", 0.9591, 0.5119, 0.4986], ["O", 0.9279, 0.4229, 0.9019], ["Al", 0.2766, 0.712, 0.9414], ["O", 0.9695, 0.5767, 0.6993], ["O", 0.6445, 0.3196, 0.6827], ["O", 0.4113, 0.1415, 0.489], ["O", 0.8224, 0.9195, 0.4862], ["O", 0.3439, 0.9662, 0.54], ["Al", 0.5762, 0.3666, 0.8862], ["O", 0.3832, 0.7082, 0.7513], ["O", 0.0051, 0.946, 0.7209], ["O", 0.8053, 0.6656, 0.9062], ["O", 0.6476, 0.6161, 0.9732], ["O", 0.4867, 0.5029, 0.6335], ["Ga", 0.2882, 0.9543, 0.8507], ["Al", 0.993, 0.4478, 0.7215], ["Ga", 0.8114, 0.3631, 0.9346], ["O", 0.3909, 0.0635, 0.9488], ["O", 0.4903, 0.3522, 0.5384], ["O", 0.6292, 0.3362, 0.8359], ["O", 0.0988, 0.3981, 0.5926], ["Al", 0.8016, 0.9961, 0.5931], ["O", 0.9205, 0.9266, 0.8799], ["Al", 0.1964, 0.2278, 0.8598], ["Ga", 0.6165, 0.3945, 0.5103], ["Ga", 0.384, 0.4043, 0.8292], ["O", 0.6496, 0.3838, 0.5966], ["O", 0.2362, 0.3458, 0.8301], ["Ga", 0.4735, 0.3833, 0.5931], ["O", 0.7438, 0.7202, 0.5015], ["O", 0.8151, 0.9677, 0.8014], ["O", 0.2561, 0.1063, 0.8327], ["O", 0.4227, 0.3035, 0.9691], ["O", 0.0672, 0.5011, 0.7667], ["Ga", 0.9052, 0.8909, 0.7577], ["O", 0.9832, 0.5801, 0.9575], ["Al", 0.3055, 0.7621, 0.7047], ["O", 0.8739, 0.389, 0.447], ["O", 0.0178, 0.2858, 0.9537], ["Ga", 0.8327, 0.8269, 0.5314], ["O", 0.3835, 0.6464, 0.6825], ["O", 0.1713, 0.827, 0.5748], ["Ga", 0.3808, 0.2842, 0.507], ["Ga", 0.8494, 0.3987, 0.502], ["O", 0.3017, 0.7534, 0.5061], ["O", 0.2541, 0.2285, 0.534], ["O", 0.983, 0.7645, 0.5264], ["O", 0.4502, 0.4489, 0.8759], ["Ga", 0.6194, 0.6406, 0.5171], ["Al", 0.3946, 0.2045, 0.9317], ["Al", 0.4216, 0.924, 0.9345], ["O", 0.7629, 0.9337, 0.728], ["O", 0.6507, 0.8349, 0.8435], ["Al", 0.3479, 0.0415, 0.7063], ["O", 0.0119, 0.7919, 0.942], ["O", 0.3078, 0.4011, 0.5876], ["O", 0.1987, 0.2646, 0.7606], ["O", 0.1041, 0.3708, 0.6948], ["O", 0.2551, 0.1421, 0.692], ["Al", 0.4111, 0.8617, 0.5114], ["O", 0.7315, 0.4903, 0.5292], ["O", 0.6602, 0.6926, 0.733], ["O", 0.6691, 0.1879, 0.7655]]}, "structure_after_r2scan": {"lattice_angstrom": [[11.782, 0.0, 0.0], [0.0, 11.782, 0.0], [0.0, 0.0, 33.318]], "sites_fractional": [["Ga", 0.0308, 0.0453, 0.4615], ["In", 0.2443, 0.2479, 0.4264], ["Ga", 0.9746, 0.4967, 0.4409], ["In", 0.2201, 0.7249, 0.4443], ["Ga", 0.4881, 0.0469, 0.4552], ["In", 0.7428, 0.2478, 0.431], ["Ga", 0.4504, 0.4754, 0.4387], ["In", 0.748, 0.7845, 0.4423], ["As", 0.0999, 0.3811, 0.3952], ["As", 0.3939, 0.1229, 0.3934], ["As", 0.1043, 0.8824, 0.4069], ["As", 0.3754, 0.6305, 0.3993], ["As", 0.5972, 0.3774, 0.396], ["As", 0.8928, 0.1151, 0.3986], ["As", 0.5992, 0.8857, 0.3988], ["As", 0.8759, 0.64, 0.4001], ["Ga", 0.9938, 0.2455, 0.3531], ["In", 0.2449, 0.9912, 0.3566], ["Ga", 0.0009, 0.7561, 0.3561], ["In", 0.2473, 0.4996, 0.3535], ["Ga", 0.4988, 0.2494, 0.3505], ["In", 0.7484, 0.9935, 0.355], ["Ga", 0.507, 0.753, 0.3538], ["In", 0.7482, 0.5038, 0.3557], ["As", 0.1151, 0.125, 0.3094], ["As", 0.385, 0.375, 0.3094], ["As", 0.1151, 0.625, 0.3094], ["As", 0.385, 0.875, 0.3094], ["As", 0.6151, 0.125, 0.3094], ["As", 0.885, 0.375, 0.3094], ["As", 0.6151, 0.625, 0.3094], ["As", 0.885, 0.875, 0.3094], ["Ga", 0.0, 0.0, 0.2652], ["In", 0.25, 0.25, 0.2652], ["Ga", 0.0, 0.5, 0.2652], ["In", 0.25, 0.75, 0.2652], ["Ga", 0.5, 0.0, 0.2652], ["In", 0.75, 0.25, 0.2652], ["Ga", 0.5, 0.5, 0.2652], ["In", 0.75, 0.75, 0.2652], ["As", 0.1151, 0.375, 0.221], ["As", 0.385, 0.125, 0.221], ["As", 0.1151, 0.875, 0.221], ["As", 0.385, 0.625, 0.221], ["As", 0.6151, 0.375, 0.221], ["As", 0.885, 0.125, 0.221], ["As", 0.6151, 0.875, 0.221], ["As", 0.885, 0.625, 0.221], ["Ga", 0.0, 0.25, 0.1768], ["In", 0.25, 0.0, 0.1768], ["Ga", 0.0, 0.75, 0.1768], ["In", 0.25, 0.5, 0.1768], ["Ga", 0.5, 0.25, 0.1768], ["In", 0.75, 0.0, 0.1768], ["Ga", 0.5, 0.75, 0.1768], ["In", 0.75, 0.5, 0.1768], ["As", 0.1151, 0.125, 0.1326], ["As", 0.385, 0.375, 0.1326], ["As", 0.1151, 0.625, 0.1326], ["As", 0.385, 0.875, 0.1326], ["As", 0.6151, 0.125, 0.1326], ["As", 0.885, 0.375, 0.1326], ["As", 0.6151, 0.625, 0.1326], ["As", 0.885, 0.875, 0.1326], ["Ga", 0.0046, 0.9922, 0.0875], ["In", 0.2553, 0.2467, 0.088], ["Ga", 0.9992, 0.5032, 0.0891], ["In", 0.2512, 0.7488, 0.0844], ["Ga", 0.5054, 0.9934, 0.0899], ["In", 0.7521, 0.2497, 0.0886], ["Ga", 0.4954, 0.5017, 0.0892], ["In", 0.748, 0.7584, 0.0877], ["As", 0.1265, 0.388, 0.0461], ["As", 0.3915, 0.112, 0.0458], ["As", 0.1054, 0.865, 0.0398], ["As", 0.391, 0.6169, 0.0391], ["As", 0.6066, 0.3717, 0.0475], ["As", 0.8893, 0.1231, 0.0429], ["As", 0.6006, 0.8633, 0.0411], ["As", 0.8933, 0.636, 0.0448], ["Ga", 0.0295, 0.2437, 0.009], ["In", 0.2436, 0.9989, 0.001], ["Ga", 0.0244, 0.6999, 0.9887], ["In", 0.2581, 0.4911, 0.9902], ["Ga", 0.5056, 0.2396, 0.0031], ["In", 0.7114, 0.0295, 0.0103], ["Ga", 0.5023, 0.7083, 0.9815], ["In", 0.7392, 0.5131, 0.0119], ["O", 0.3002, 0.6291, 0.5933], ["O", 0.0748, 0.9705, 0.6348], ["Al", 0.0844, 0.1158, 0.6309], ["O", 0.3391, 0.314, 0.6761], ["Al", 0.1125, 0.1704, 0.939], ["Ga", 0.5728, 0.7751, 0.5825], ["O", 0.6699, 0.0863, 0.6244], ["O", 0.754, 0.1501, 0.6985], ["Al", 0.0339, 0.8797, 0.5445], ["O", 0.1514, 0.1477, 0.9893], ["Ga", 0.0175, 0.9105, 0.9064], ["O", 0.8292, 0.3692, 0.8193], ["O", 0.3546, 0.0732, 0.7546], ["Ga", 0.0543, 0.6345, 0.6749], ["O", 0.5062, 0.2238, 0.8984], ["O", 0.4107, 0.2661, 0.8006], ["O", 0.4288, 0.6761, 0.835], ["Al", 0.3992, 0.9311, 0.7666], ["Al", 0.9244, 0.6656, 0.9133], ["Al", 0.1279, 0.7149, 0.8601], ["Ga", 0.2465, 0.0637, 0.5104], ["Ga", 0.31, 0.7122, 0.8039], ["O", 0.8566, 0.3278, 0.7163], ["O", 0.0093, 0.6468, 0.8723], ["O", 0.1376, 0.8674, 0.867], ["Al", 0.7011, 0.4266, 0.8089], ["Al", 0.1696, 0.2729, 0.5791], ["O", 0.2718, 0.8325, 0.6545], ["Al", 0.8634, 0.2288, 0.6749], ["O", 0.2154, 0.1876, 0.6219], ["O", 0.5607, 0.6323, 0.8878], ["O", 0.1689, 0.1229, 0.4634], ["O", 0.6346, 0.5714, 0.8056], ["O", 0.6536, 0.4376, 0.9124], ["Ga", 0.6483, 0.247, 0.6261], ["Ga", 0.0292, 0.6195, 0.5112], ["Ga", 0.4018, 0.6076, 0.8895], ["Al", 0.357, 0.5604, 0.735], ["Ga", 0.7022, 0.0141, 0.6741], ["O", 0.0309, 0.7687, 0.6488], ["O", 0.6407, 0.0898, 0.4638], ["Al", 0.6136, 0.8306, 0.7223], ["Al", 0.7022, 0.2819, 0.7267], ["Al", 0.7047, 0.5032, 0.5833], ["O", 0.8916, 0.3156, 0.5454], ["O", 0.5458, 0.0628, 0.8189], ["Al", 0.3966, 0.6351, 0.6333], ["O", 0.8402, 0.5125, 0.6018], ["O", 0.6807, 0.4167, 0.7555], ["Ga", 0.6584, 0.0201, 0.7743], ["Ga", 0.0969, 0.2077, 0.7124], ["O", 0.316, 0.5062, 0.7905], ["Ga", 0.9583, 0.9071, 0.6679], ["Al", 0.1828, 0.5051, 0.5931], ["O", 0.1832, 0.4471, 0.9368], ["O", 0.5663, 0.9071, 0.6787], ["Al", 0.1465, 0.8433, 0.6259], ["O", 0.7662, 0.2329, 0.8984], ["O", 0.4976, 0.7639, 0.5339], ["O", 0.3494, 0.368, 0.4626], ["O", 0.7762, 0.0911, 0.553], ["O", 0.1568, 0.6889, 0.8081], ["O", 0.0727, 0.044, 0.919], ["Ga", 0.6458, 0.1443, 0.916], ["O", 0.5435, 0.9074, 0.7621], ["Al", 0.6651, 0.591, 0.9217], ["Ga", 0.9199, 0.162, 0.5454], ["O", 0.8227, 0.9483, 0.6447], ["O", 0.3181, 0.8787, 0.8057], ["O", 0.3471, 0.8919, 0.7171], ["Ga", 0.8973, 0.305, 0.8613], ["O", 0.1553, 0.5366, 0.6463], ["O", 0.8125, 0.379, 0.9824], ["Al", 0.5394, 0.9567, 0.8577], ["O", 0.4886, 0.4932, 0.7267], ["O", 0.8223, 0.2788, 0.6284], ["O", 0.9932, 0.1608, 0.6713], ["O", 0.1741, 0.6596, 0.9802], ["Ga", 0.2102, 0.4144, 0.676], ["Al", 0.4252, 0.894, 0.6564], ["O", 0.9115, 0.1216, 0.4918], ["O", 0.4296, 0.9079, 0.4667], ["O", 0.0924, 0.9782, 0.5115], ["O", 0.5309, 0.5246, 0.4859], ["O", 0.3861, 0.0473, 0.6605], ["Al", 0.6136, 0.5545, 0.7502], ["O", 0.7001, 0.2935, 0.4923], ["O", 0.4696, 0.7737, 0.6251], ["O", 0.3861, 0.6326, 0.945], ["O", 0.6975, 0.8632, 0.5747], ["O", 0.0215, 0.2211, 0.8589], ["O", 0.1364, 0.7021, 0.719], ["O", 0.1315, 0.5892, 0.5523], ["O", 0.0381, 0.1645, 0.5828], ["Ga", 0.283, 0.179, 0.7874], ["Al", 0.5799, 0.6833, 0.8392], ["O", 0.921, 0.7444, 0.7736], ["Ga", 0.4819, 0.3995, 0.6804], ["Ga", 0.7623, 0.9143, 0.8552], ["Ga", 0.0306, 0.4381, 0.9381], ["O", 0.5075, 0.8378, 0.9504], ["Al", 0.3536, 0.1897, 0.642], ["O", 0.4736, 0.2393, 0.6179], ["Al", 0.2305, 0.7032, 0.5539], ["Ga", 0.1779, 0.4183, 0.7748], ["O", 0.6117, 0.6223, 0.5775], ["O", 0.6545, 0.0083, 0.887], ["O", 0.1018, 0.6035, 0.4628], ["O", 0.2709, 0.8622, 0.9485], ["Al", 0.5497, 0.2116, 0.8075], ["Ga", 0.0482, 0.6626, 0.7662], ["O", 0.2519, 0.6777, 0.8883], ["Ga", 0.7599, 0.057, 0.4962], ["O", 0.9053, 0.9184, 0.5684], ["O", 0.6241, 0.1468, 0.9709], ["Ga", 0.9146, 0.3815, 0.5951], ["O", 0.233, 0.2154, 0.9069], ["O", 0.4027, 0.9427, 0.8788], ["O", 0.2433, 0.4708, 0.7249], ["O", 0.9287, 0.5153, 0.4974], ["O", 0.9105, 0.415, 0.9004], ["Al", 0.2567, 0.7154, 0.9422], ["O", 0.9385, 0.5629, 0.6974], ["O", 0.6096, 0.3104, 0.6828], ["O", 0.3931, 0.1335, 0.4906], ["O", 0.8049, 0.9098, 0.4865], ["O", 0.3229, 0.9582, 0.5413], ["Al", 0.5499, 0.3646, 0.8849], ["O", 0.3493, 0.7026, 0.7517], ["O", 0.9699, 0.938, 0.7204], ["O", 0.7822, 0.6568, 0.9043], ["O", 0.629, 0.6138, 0.972], ["O", 0.4554, 0.4935, 0.6358], ["Ga", 0.2594, 0.9533, 0.8516], ["Al", 0.9624, 0.4372, 0.7214], ["Ga", 0.789, 0.3598, 0.9313], ["O", 0.376, 0.0651, 0.9483], ["O", 0.4682, 0.3501, 0.5384], ["O", 0.599, 0.3355, 0.8339], ["O", 0.0744, 0.3878, 0.5932], ["Al", 0.7767, 0.9851, 0.5924], ["O", 0.8931, 0.888, 0.8758], ["Al", 0.1649, 0.2233, 0.8592], ["Ga", 0.5945, 0.3914, 0.5096], ["Ga", 0.3589, 0.4007, 0.8276], ["O", 0.6229, 0.3827, 0.598], ["O", 0.2134, 0.3392, 0.8283], ["Ga", 0.4505, 0.3807, 0.5927], ["O", 0.7242, 0.7111, 0.5021], ["O", 0.7857, 0.9621, 0.8005], ["O", 0.2319, 0.1029, 0.833], ["O", 0.4071, 0.3043, 0.967], ["O", 0.0401, 0.4937, 0.7657], ["Ga", 0.8722, 0.8824, 0.7575], ["O", 0.9647, 0.5746, 0.9549], ["Al", 0.2753, 0.7552, 0.7054], ["O", 0.8679, 0.374, 0.4478], ["O", 0.015, 0.2797, 0.9535], ["Ga", 0.8129, 0.8165, 0.5316], ["O", 0.3515, 0.6397, 0.6836], ["O", 0.146, 0.8159, 0.5748], ["Ga", 0.3608, 0.2764, 0.5077], ["Ga", 0.8292, 0.3947, 0.5017], ["O", 0.2798, 0.7447, 0.507], ["O", 0.234, 0.2205, 0.5354], ["O", 0.9663, 0.7579, 0.5233], ["O", 0.424, 0.4467, 0.8742], ["Ga", 0.598, 0.6357, 0.518], ["Al", 0.3728, 0.2043, 0.9306], ["Al", 0.3995, 0.9248, 0.9342], ["O", 0.7325, 0.9265, 0.7271], ["O", 0.6206, 0.8317, 0.8424], ["Al", 0.3074, 0.0346, 0.7056], ["O", 0.9893, 0.7874, 0.9407], ["O", 0.2832, 0.3895, 0.5899], ["O", 0.1674, 0.2544, 0.7598], ["O", 0.0722, 0.3553, 0.6951], ["O", 0.186, 0.0987, 0.6941], ["Al", 0.3882, 0.8539, 0.5118], ["O", 0.7088, 0.484, 0.5304], ["O", 0.6277, 0.6882, 0.7299], ["O", 0.6413, 0.1833, 0.7654]]}, "definitions": "The barrier for holes is the channel's valence edge less the insulator's, and that for electrons is the insulator's conduction edge less the channel's. By our own rule, the glass's valence edge passes over one filled level for every 20 anions, which in oxides usually puts it 0.2 to 0.7 eV under the highest, and with nitrogen can put it further. Its conduction edge passes over up to as many empty levels that are spread over fewer than ten atoms.", "run_times": ["r²SCAN and HSE06 on the channel's crystal in our DFT code (8 atoms): 279 s on 16 vCPUs (AMD EPYC).", "melt, quench and vibrations of the glass with PET-MAD, 6 runs (125 atoms): 2,563 to 3,198 s each on 4 vCPUs (AMD EPYC).", "r²SCAN relaxation of the glass in our DFT code, 6 runs (125 atoms): 83 to 258 s each on 16 vCPUs (AMD EPYC).", "levels of the glass in our DFT code, once with HSE06 and twice with dielectric-dependent PBE0, 6 runs (125 atoms): 264 to 330 s each on 16 vCPUs (AMD EPYC).", "melt and quench of the insulator on the channel with PET-MAD, 10 runs (270 atoms): 1,640 to 2,288 s each on 16 vCPUs (AMD EPYC).", "r²SCAN relaxation of the stack in our DFT code, 10 runs (270 atoms): 268 to 981 s each on 16 vCPUs (AMD EPYC, Intel Xeon)."]}